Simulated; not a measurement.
{"formula": "TaMn3Ni12", "space_group": "P4/mmm", "property": "orbital make-up of the electronic states", "method": {"name": "r²SCAN, with Löwdin's projections of the states", "program": "our DFT code", "known_error": "In our tests on 61 crystals, our DFT code and VASP agreed within 0.05 eV on a centre and 1 point on a share nine times in ten, but another choice of orbitals often changes a share by 10 to 60% of itself, and typically moves a centre by 0.1 eV, or by 0.3 for an early metal's d and 0.7 for a metal's p."}, "notes": ["Our DFT code projects the states on free atoms' orbitals, made orthogonal by Löwdin's method, and our own script averages over energy, so counts and shares are approximate.", "A shell's centre is the mean energy of the middle 80% of its filled states, over all its element's atoms, and its marks are the means around their 10% and 90% points. Its count includes its share of the bonds, so a formally empty shell has one too.", "Energies are from the Fermi level, and states are counted down to −12 eV, or −17 for Ta 5d. A shell may have gaps between its marks, so its centre is a mean and needn't be a level. Weight in a distant band can pull a mark far out, and the centre too.", "Densities of states are of both spins, and are converged to about 5%, except beside narrow peaks and in dips. Those at the Fermi level are averaged over about 0.1 eV, so beside a steep edge they take in its tail.", "The rest of the states lies in shells that aren't named, such as most elements' outer s, or in no orbital, as between the atoms. Most metals' empty p shells aren't projected on, so their neighbours' counts and shares take in part of that weight.", "These states are calculated without spin–orbit coupling, which would split Ta 5d.", "The remaining notes are on the crystal's structure and ground state.", "r²SCAN can give a metal moments that are too large, or that the real one lacks, and can choose the wrong order."], "caution": "The crystal's structure or ground state is in some doubt; see the notes after the results.", "structure": {"cell": {"a": 3.581, "c": 14.233}, "sites": [["Ta", "1a", 0, 0, 0], ["Mn", "1b", 0, 0, 0.5], ["Mn", "2g", 0, 0, 0.2555], ["Ni", "1c", 0.5, 0.5, 0], ["Ni", "1d", 0.5, 0.5, 0.5], ["Ni", "2h", 0.5, 0.5, 0.2512], ["Ni", "4i", 0, 0.5, 0.1277], ["Ni", "4i", 0, 0.5, 0.3768]], "relaxed_in": "r²SCAN", "starting_structure": "a calculated one from the Alexandria database"}, "values": {"filled_shells": {"Ta 5d": {"electrons_per_atom": 4.1, "centre_eV": -3.72, "lower_mark_eV": -5.5, "upper_mark_eV": -1.3}, "Mn 3d": {"electrons_per_atom": 5.7, "centre_eV": -2.63, "lower_mark_eV": -4.6, "upper_mark_eV": -0.8}, "Ni 3d": {"electrons_per_atom": 8.8, "centre_eV": -2.21, "lower_mark_eV": -4.1, "upper_mark_eV": -0.8}}, "states_at_the_fermi_level_per_eV_per_atom": 0.55, "mean_states_per_eV_per_atom_in_ranges_from_the_fermi_level": {"−1.5 to 0 eV": 1.68, "−0.3 to 0 eV": 0.46, "0 to 0.3 eV": 0.57, "0 to 1.5 eV": 0.55}, "shares_at_the_fermi_level_percent": {"Ni 3d": 71, "Mn 3d": 8, "Ta 5d": 5, "the rest": 16}, "states_at_the_fermi_level_per_eV_per_atom_of_its_element": {"Ta 5d": 0.44, "Mn 3d": 0.23, "Ni 3d": 0.52}}, "ground_state": {"method": "r²SCAN", "program": "our DFT code", "energy_above_hull_meV_per_atom": 8, "magnetic_order": "ferromagnetic", "kind_of_order_is_decided_in_this_method": false}, "notes_on_the_results": {"notes": ["Within 1.5 eV of the Fermi level the density of states, per eV and atom and averaged over about 0.1 eV, is highest (2.59) at −1.35 eV. Within 1.5 eV of the Fermi level it is lowest (0.39) at +0.65 eV.", "The remaining notes are on the crystal's structure and ground state.", "The magnetic order is undecided, since the lowest states are too close to rank with confidence."]}, "run_times": {"this_property": ["Our DFT code, r²SCAN single point with density of states (16 atoms, 300 k-points, 1,620-point k-mesh for the density of states, spin-polarised): 2.3 min on 16 vCPUs (Intel Xeon)."]}}